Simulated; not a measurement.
{"formula": "Ba2Cu5F14", "space_group": "C2/c", "property": "phonon spectrum", "method": {"name": "harmonic phonons by finite displacements in r²SCAN", "program": "Our DFT code for the forces and phonopy 4.13 for the interpolation, with our own scripts for the force constants and sums", "known_error": "In our tests of r²SCAN, 11 of 136 crystals with a measured structure had an imaginary mode, and in 7 crystals whose lowest mode was at 20i to 73i cm⁻¹, VASP's lay within 9 cm⁻¹ of it."}, "notes": ["The force constants are from frozen waves at 6 distinct wavevectors, on a superlattice that is at least 13 Å across.", "The LO–TO splitting is from Born charges and ε∞ found by perturbation theory in our DFT code with PBEsol+U, on the crystal as relaxed in PBEsol+U, with a U of 7 eV on Cu, so the longitudinal modes and the highest frequency are less sure than the rest.", "The optical frequencies at Γ are without the shift of the longitudinal modes.", "The zone's boundary is listed only where a wave doubles the cell.", "The dispersion's lines are in the reciprocal axes of the conventional cell, and run from Γ up to the wave that doubles the primitive cell. A point with * is interpolated, which is least sure for the lowest branches, and can make a real mode imaginary. At ζ = 0 the longitudinal modes have their shift for that direction. Only the lowest and the highest modes are listed, and … stands for the rest.", "A negative frequency is an imaginary one.", "Wavevectors q are in the reciprocal axes of the conventional cell.", "The remaining notes are on the crystal's structure and ground state.", "r²SCAN can choose the wrong magnetic order, or give one to a crystal that really has none."], "caution": "Some of these results are doubtful; see the notes after them.", "structure": {"cell": {"a": 18.123, "b": 6.637, "c": 10.358, "beta": 117.19}, "sites": [["Ba", "8f", 0.1628, 0.1165, 0.1299], ["Cu", "4e", 0, 0.1471, 0.25], ["Cu", "8f", 0.0353, 0.3592, 0.6399], ["Cu", "8f", 0.1751, 0.3808, 0.4921], ["F", "8f", 0.0314, 0.0742, 0.6412], ["F", "8f", 0.0364, 0.3526, 0.1327], ["F", "8f", 0.0769, 0.3711, 0.8883], ["F", "8f", 0.1094, 0.1482, 0.3955], ["F", "8f", 0.1409, 0.3407, 0.6408], ["F", "8f", 0.2223, 0.3654, 0.3633], ["F", "8f", 0.2506, 0.4211, 0.1059]], "relaxed_in": "r²SCAN", "starting_structure": "a measured one from the Crystallography Open Database"}, "values": {"has_imaginary_modes": true, "most_imaginary_frequency_cm-1": -27, "most_imaginary_at": "q = (1, 0, 1/2)", "highest_frequency_cm-1": 577, "optical_frequencies_at_gamma_cm-1": [-13, 27, 45, 48, 58, 72, 72, 74, 74, 76, 78, 80, 86, 86, 93, 99, 101, 102, 105, 106, 111, 111, 113, 115, 118, 122, 128, 130, 130, 131, 138, 139, 139, 139, 146, 148, 152, 152, 154, 155, 158, 158, 164, 166, 166, 168, 169, 169, 173, 183, 183, 183, 188, 192, 196, 202, 202, 206, 207, 211, 220, 221, 228, 228, 229, 235, 239, 241, 246, 249, 252, 257, 258, 263, 264, 266, 267, 274, 278, 279, 279, 288, 290, 292, 294, 300, 300, 306, 307, 310, 326, 330, 332, 335, 335, 361, 373, 376, 386, 419, 423, 423, 431, 436, 437, 441, 444, 452, 455, 457, 462, 482, 486, 489, 491, 500, 504, 511, 511, 525, 532, 547, 551], "highest_longitudinal_frequency_at_gamma_cm-1": 577, "frequencies_at_zone_boundary_cm-1": {"q = (1, 0, 1/2)": [-27, -27, 37, 37, 54, 54, 56, 56, 68, 68, 74, 74, 79, 79, 87, 87, 88, 88, 97, 97, 103, 103, 110, 110, 115, 115, 118, 118, 122, 122, 127, 127, 133, 133, 139, 139, 144, 144, 149, 149, 153, 153, 156, 156, 164, 164, 168, 168, 172, 172, 173, 173, 182, 182, 189, 189, 191, 191, 195, 195, 211, 211, 217, 217, 223, 223, 229, 229, 239, 239, 245, 245, 247, 247, 257, 257, 263, 263, 265, 265, 280, 280, 286, 286, 290, 290, 298, 298, 301, 301, 309, 309, 315, 315, 330, 330, 334, 334, 373, 373, 379, 379, 419, 419, 429, 429, 440, 440, 445, 445, 454, 454, 472, 472, 483, 483, 493, 493, 502, 502, 516, 516, 532, 532, 553, 553], "q = (1, 0, 0)": [-27, 10, 45, 48, 51, 52, 58, 64, 64, 72, 72, 72, 75, 76, 79, 84, 91, 92, 92, 94, 102, 105, 106, 108, 111, 111, 119, 121, 126, 129, 130, 131, 131, 135, 135, 140, 143, 143, 144, 148, 151, 152, 155, 160, 162, 163, 167, 171, 171, 173, 173, 177, 184, 184, 185, 188, 190, 198, 199, 202, 210, 215, 218, 219, 220, 221, 227, 229, 231, 231, 241, 245, 251, 257, 257, 258, 261, 264, 265, 266, 277, 282, 282, 286, 286, 292, 292, 296, 299, 305, 310, 311, 316, 323, 327, 332, 332, 334, 368, 378, 382, 385, 418, 423, 425, 428, 434, 441, 442, 451, 459, 460, 461, 463, 482, 483, 487, 498, 505, 505, 507, 512, 530, 532, 549, 570], "q = (0, 0, 1/2)": [-21, -21, 31, 31, 41, 41, 57, 57, 65, 65, 71, 71, 80, 80, 84, 84, 93, 93, 96, 96, 106, 106, 108, 108, 114, 114, 117, 117, 127, 127, 133, 133, 135, 135, 138, 138, 147, 147, 147, 147, 153, 153, 159, 159, 161, 161, 165, 165, 171, 171, 179, 179, 185, 185, 187, 187, 188, 188, 206, 206, 209, 209, 218, 218, 225, 225, 230, 230, 241, 241, 246, 246, 252, 252, 257, 257, 263, 263, 267, 267, 275, 275, 281, 281, 289, 289, 295, 295, 299, 299, 305, 305, 323, 323, 328, 328, 341, 341, 376, 376, 377, 377, 420, 420, 426, 426, 440, 440, 443, 443, 455, 455, 462, 462, 480, 480, 491, 491, 505, 505, 513, 513, 527, 527, 560, 560], "q = (1/2, 1/2, 0)": [32, 43, 53, 53, 56, 59, 59, 61, 66, 71, 76, 76, 78, 86, 87, 88, 92, 93, 97, 99, 104, 110, 111, 112, 115, 117, 118, 119, 122, 127, 130, 132, 135, 136, 139, 142, 144, 147, 153, 153, 156, 158, 159, 159, 164, 168, 168, 173, 173, 176, 177, 180, 182, 183, 183, 191, 193, 193, 201, 203, 213, 213, 215, 220, 223, 224, 227, 228, 230, 232, 238, 240, 248, 249, 256, 259, 262, 263, 265, 266, 278, 279, 280, 282, 287, 288, 290, 291, 296, 298, 306, 307, 308, 309, 311, 323, 325, 330, 346, 350, 364, 374, 420, 427, 435, 438, 441, 441, 450, 451, 476, 477, 480, 480, 484, 485, 493, 495, 501, 503, 507, 518, 541, 545, 549, 552], "q = (1/2, 1/2, 1/2)": [38, 47, 49, 52, 56, 62, 63, 65, 66, 69, 70, 76, 78, 80, 82, 88, 93, 93, 100, 103, 105, 107, 109, 111, 116, 117, 122, 123, 126, 129, 132, 133, 134, 137, 138, 141, 146, 148, 148, 154, 157, 158, 158, 160, 166, 167, 170, 172, 175, 176, 179, 180, 181, 183, 184, 187, 192, 195, 199, 200, 209, 214, 217, 218, 221, 224, 226, 232, 233, 234, 238, 239, 242, 251, 255, 255, 262, 264, 268, 270, 278, 278, 279, 281, 284, 288, 288, 294, 298, 300, 303, 307, 307, 311, 317, 319, 324, 330, 344, 347, 370, 374, 421, 426, 436, 439, 440, 442, 446, 448, 476, 478, 480, 480, 483, 485, 486, 498, 505, 508, 510, 517, 540, 543, 547, 553]}, "dispersion_cm-1": {"(ζ, 0, 0)": {"ζ = 0": [-12, 0, 0, 0, 27, 45, 48, 59, 71, 72, 74, 75, 78, 80, 82, 86, 86, "…", 511, 525, 533, 551, 577], "ζ = 1/2*": [-21, -4, 25, 38, 39, 52, 55, 62, 69, 69, 70, 72, 76, 77, 80, "…", 512, 528, 532, 550, 574], "ζ = 1": [-27, 10, 45, 48, 51, 52, 58, 64, 64, 72, 72, 72, 75, 76, 79, "…", 512, 530, 532, 549, 570]}, "(0, ζ, 0)": {"ζ = 0": [-13, 0, 0, 0, 27, 45, 48, 59, 71, 72, 74, 74, 76, 80, 86, 86, 87, "…", 525, 528, 539, 547, 551], "ζ = 1/2*": [31, 40, 53, 55, 56, 60, 62, 65, 65, 72, 73, 76, 81, 84, 87, "…", 519, 540, 546, 547, 553], "ζ = 1": [-27, 10, 45, 48, 51, 52, 58, 64, 64, 72, 72, 72, 75, 76, 79, "…", 512, 530, 532, 549, 570]}, "(0, 0, ζ)": {"ζ = 0": [-9, 0, 0, 0, 27, 45, 48, 59, 71, 72, 74, 74, 78, 80, 81, 86, 86, "…", 511, 525, 533, 551, 564], "ζ = 1/4*": [-18, 7, 16, 22, 36, 43, 51, 59, 62, 65, 68, 78, 79, 81, 85, "…", 513, 526, 530, 554, 563], "ζ = 5/12*": [-22, -19, 27, 34, 36, 47, 55, 57, 64, 65, 65, 79, 79, 81, 84, "…", 513, 526, 528, 558, 561], "ζ = 1/2": [-21, -21, 31, 31, 41, 41, 57, 57, 65, 65, 71, 71, 80, 80, 84, 84, 93, 93, 96, 96, 106, 106, 108, 108, 114, 114, 117, 117, 127, 127, "…", 491, 491, 505, 505, 513, 513, 527, 527, 560, 560]}}, "density_of_states": {"bin_width_cm-1": 40, "percent_of_modes": [2, 8, 11, 13, 12, 9, 9, 10, 4, 2, 4, 6, 6, 3, 0], "percent_imaginary": 0.3}, "mean_frequency_cm-1": null, "zero_point_energy_meV_per_atom": null, "vibrational_entropy_J_per_K_mol_atoms": null, "isochoric_heat_capacity_J_per_K_mol_atoms": null}, "ground_state": {"method": "r²SCAN", "program": "our DFT code", "energy_above_hull_meV_per_atom": 0, "magnetic_order": "antiferromagnetic"}, "notes_on_the_results": {"notes": ["There are imaginary modes at 4 of the 6 wavevectors that were calculated. The lowest calculated mode is 27i cm⁻¹ at q = (1, 0, 1/2). It has 69% of its kinetic energy on F and 23% on Cu. F moves furthest. So the crystal would distort at 0 K, unless zero-point motion prevents it. Heat can make such a structure stable, which harmonic phonons can't show.", "The sums over the modes don't count as values, since they need every mode to be real. With every imaginary mode, which is 0.3% of all, taken as a real one of the same size, the sums over the zone give a mean frequency of 243 cm⁻¹, a zero-point energy of 45.2 meV per atom, and at 298 K an entropy of 27.7 and a heat capacity of 21.7 J/(K·mol of atoms). The lowest gap in the spectrum runs from 386 to 418 cm⁻¹.", "The forces are those of its calculated antiferromagnetic order at 0 K.", "The remaining notes are on the crystal's structure and ground state.", "Without a U, the gap in r²SCAN of a compound with moments on an open d shell can be several times too narrow."]}, "run_times": {"this_property": ["Our DFT code, r²SCAN single point, 287 runs (spin-polarised): from 73 s (42 atoms, 64 k-points) to 5.5 min (84 atoms, 32 k-points) on 16 vCPUs, summing to 14 h.", "Our DFT code, PBEsol+U single point, 3 runs (42 atoms, spin-polarised): from 21 s (24 k-points) to 83 s (72 k-points) on 16 vCPUs (AMD EPYC), summing to 2.2 min.", "Our DFT code, PBEsol+U search for the lowest filling of the orbitals (42 atoms, 9 k-points, spin-polarised, light settings): 76 s on 16 vCPUs (AMD EPYC).", "Our DFT code, PBEsol+U relaxation (42 atoms, 24 k-points, spin-polarised, 6 steps): 62 s on 16 vCPUs (AMD EPYC).", "Our DFT code, PBEsol+U single point with band energies, 2 runs (42 atoms, 72 k-points, spin-polarised): 99 s (bands at 39 k-points) and 2.3 min (bands at 63 k-points) on 16 vCPUs (AMD EPYC).", "Our DFT code, PBEsol+U DFPT permittivity and Born charges with their ground state (42 atoms, 24 k-points, further k-points of its own for the field's response, spin-polarised): 2.5 min on 16 vCPUs (AMD EPYC).", "phonopy, phonon spectrum and thermal properties from given force constants (42 atoms): 62 s on 4 vCPUs (Intel Xeon).", "phonopy, phonon density of states from given force constants (42 atoms): 16 s on 4 vCPUs (Intel Xeon).", "phonopy, phonon dispersion from given force constants (42 atoms): 3 s on 4 vCPUs (Intel Xeon).", "Together these used 222 vCPU-hours."]}}